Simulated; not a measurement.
{"formula": "Ca3Si2O7", "space_group": "Ima2", "property": "band gap", "method": {"name": "HSE06, without phonons or spin–orbit coupling, but for the values that name the coupling", "program": "dft"}, "notes": ["HSE06's band edges were sought on its k-mesh, at points where the ground state's bands lie at or near their edges, and where its own levels pointed to a narrower gap. So a place that symmetry doesn't fix is usually taken from those bands, and is only rough.", "Coordinates of k are in the reciprocal axes of the conventional cell."], "values": {"band_gap_eV": 6.43, "gap_type": "indirect", "valence_top_at": "near k = (0, 0.26, 0)", "conduction_bottom_at": "Γ", "least_direct_gap_eV": 6.49, "least_direct_gap_at": "Γ", "band_gap_with_spin_orbit_eV": 6.42}, "structure": {"cell": {"a": 21.97, "b": 5.084, "c": 11.436}, "sites": [["Ca", "4a", 0, 0, 0], ["Ca", "4b", 0.25, 0.0011, 0.2984], ["Ca", "8c", 0.1043, 0.5031, 0.23], ["Ca", "8c", 0.1682, 0.5032, 0.5231], ["Si", "4a", 0, 0, 0.2527], ["Si", "4b", 0.25, 0.5728, 0.1092], ["Si", "8c", 0.1004, 0.0588, 0.4204], ["O", "4b", 0.25, 0.2473, 0.6095], ["O", "4b", 0.25, 0.7078, 0.9779], ["O", "8c", 0.041, 0.1878, 0.3429], ["O", "8c", 0.0419, 0.6788, 0.6716], ["O", "8c", 0.0917, 0.1931, 0.5476], ["O", "8c", 0.0962, 0.7426, 0.4156], ["O", "8c", 0.1589, 0.1983, 0.3584], ["O", "8c", 0.1912, 0.7032, 0.176]], "relaxed_in": "r²SCAN", "starting_structure": "a measured one from the Crystallography Open Database"}, "ground_state": {"method": "r²SCAN", "program": "dft", "energy_above_hull_meV_per_atom": 1, "band_gap_eV": 5.36, "magnetic_order": "none"}, "notes_on_the_results": {"notes": ["The gap with spin–orbit coupling is HSE06's, less the 0.01 eV that the coupling takes from the gap in r²SCAN on this structure."], "on_the_method": {"known_error": "In our tests on 19 crystals other than halides to which it gave over 6 eV, HSE06 missed the measured gap, mostly an edge of absorption, by 0.65 eV on average, and was usually too narrow."}}, "run_times": {"this_property": ["HSE06 single point with band energies (48 atoms, 15 k-points, bands at 2 k-points): 95 s on 16 vCPUs (Intel Xeon).", "r²SCAN+SOC single point with band energies (48 atoms, 24 k-points, with a search for the band edges over many further k-points): 4.3 min on 16 vCPUs (AMD EPYC).", "Together these used 94 vCPU-minutes.", "Of these, the runs added for a study of the band edges with spin–orbit coupling (methods run: r²SCAN+SOC) used 69 vCPU-minutes.", "A calculation may also rest on runs that weren't added for it."]}}